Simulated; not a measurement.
{"formula": "Ba2MgP2", "space_group": "Ibam", "property": "Bader charges", "method": {"name": "r²SCAN+rVV10, with Bader's analysis of the density", "program": "our DFT code", "known_error": "In our tests on over 100 crystals, our DFT code's and VASP's mean charges of an element differed by 0.01 e in the median, and by about 0.3 e at most, in perchlorates, where our DFT code's match a calculation with all the electrons."}, "notes": ["A Bader charge is not an oxidation state: in a salt it's usually smaller, and in an alloy it also counts how the atoms share the space.", "Our own script averages the atoms' charges, and gives any maximum of the density on a bond between two like atoms of a non-metal or metalloid to those atoms."], "caution": "The crystal's structure or ground state is in some doubt; see the notes after the results.", "structure": {"cell": {"a": 7.023, "b": 13.079, "c": 6.462}, "sites": [["Ba", "8j", 0.1725, 0.3564, 0], ["Mg", "4a", 0, 0, 0.25], ["P", "8j", 0.2095, 0.1078, 0]], "relaxed_in": "r²SCAN+rVV10", "starting_structure": "a calculated one from the Alexandria database"}, "values": {"mean_charges_e": {"Ba": 1.31, "Mg": 1.58, "P": -2.11}, "mean_basin_volumes_Å3": {"Ba": 29.5, "Mg": 6.4, "P": 41.6}}, "ground_state": {"method": "r²SCAN+rVV10", "program": "our DFT code", "energy_above_hull_meV_per_atom": 0, "magnetic_order": "none"}, "notes_on_the_results": {"notes": ["The remaining notes are on the crystal's structure and ground state.", "At its size, the gap in r²SCAN+rVV10 is typically 20 to 40% too narrow, by our tests, and can be under half the real one."]}, "run_times": {"this_property": ["Our DFT code, r²SCAN+rVV10 single point with Bader charges (10 atoms, 128 k-points): 31 s on 4 vCPUs (AMD EPYC)."]}}